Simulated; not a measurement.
{"material": "anatase TiO₂ with 3 Si for Ti in 8 formula units, with its cations in a quasi-random order, stress-free", "wanted": "its permittivity, soft modes and gap, as a capacitor's dielectric", "series": ["anatase TiO₂ with 3 M for Ti in 8 formula units, with its cations in a quasi-random order, stress-free: M changes", "anatase TiO₂ with n times 1 Si for Ti, with its cations in a quasi-random order, stress-free: the share changes"], "method": "Plane-wave PAW DFT in VASP 6.6.1 (a patched build, r10), at 0 K and without spin, in a neutral periodic cell, Ti₅Si₃O₁₆. It has a cutoff of 600 eV, mostly the GW potentials, a correction for Pulay stress, and 8 k-points, moved a quarter of a step off Γ. Its cations' order is the one in that cell whose pair correlations are nearest to a random alloy's. The learned potential PET-MAD searched for distortions from 34 shaken starts, and PBEsol relaxed its lowest minimum. Each functional relaxed the atoms and the lattice itself, and went on downhill wherever a vibration at Γ was unstable, alone or with a strain, whose stiffness was taken from the learned potential. So only distortions with this cell's period were tried. Force constants are by central differences: along all 69 directions in PBEsol, and along the soft and polar ones (13 in r²SCAN+rVV10 and 12 in the LDA) in the others, with PBEsol's between the rest. Optical permittivities and Born charges are by perturbation theory, which VASP doesn't have for meta-GGAs. So each permittivity that is labelled r²SCAN+rVV10 has that functional's structure and forces, but PBEsol's optical part and Born charges on that structure. For fields of 1 MV/cm, the atoms are relaxed at fixed strain under the field's forces on their zero-field Born charges, with the symmetry that the field leaves. Gaps are on a finer mesh through Γ. A hybrid's is for the r²SCAN+rVV10 structure, as PBEsol's gap there plus the hybrid's change from it on a coarse mesh. The dielectric-dependent hybrid is PBE0 with its share of exact exchange set to 1 over PBEsol's mean optical permittivity there.", "definitions": "Permittivities are relative and at fixed strain, for one domain with classical ions at 0 K, and have no part from moving walls, hopping defects or carriers. a, b and c are the conventional axes of the ideal anatase structure, as this cell deforms them. Where it shears them, values along a, b and c are along the three perpendicular directions that lie nearest to them. A mean is a third of the trace. A numerical range is for every force constant being 0.1 eV/Å² stiffer or softer, and a permittivity is given as over a value where a direction that carries a dipole is too flat to resolve. The permittivity between two fields is the change in electric displacement over the change in field, each applied to the relaxed cell. An axis's soft mode is the lowest transverse vibration that gives at least a tenth of the ions' permittivity along it, or else the one that gives most. Where several give about a tenth, a slight change in the forces can change which that is. A negative frequency is an imaginary one. A polar distortion is one that allows a polarisation which the ions on their ideal sites wouldn't, and may be only a dopant's off-centring. Shifts are from the nearest ideal sites, less the anions' mean shift. Their polarisation has no part from the electrons, and includes that of the atoms that move around a dopant or vacancy, which isn't ferroelectricity. Space groups hold within 0.012 Å, and coordinations are Hoppe's effective ones. A cell's framework is the bonds of the cations on Ti's sites, up to 1.3 times each one's mean length. The cell counts as its phase while it keeps most of the ideal framework's bonds, gains few others, and keeps roughly its shape, so it may be tilted, distorted, or rebuilt around a dopant.", "known_errors": ["Against measurements, where the first method is judged by marks that were set beforehand. In these checks alone, a cell with any polar distortion counts as having a 1/ε of 0, since none of the measured crystals is ferroelectric.", "1/ε of rutile, anatase, SnO₂ and GeO₂ at room temperature, in r²SCAN+rVV10, PBEsol and the LDA: 7 values are off by a mean 27%, 31% and 21%, or with signs −23%, −31% and −19% (mark 20%). That misses.", "1/ε of rutile, titanates and BaZrO₃ under 50 K, in r²SCAN+rVV10, PBEsol and the LDA: 6 values are off by a mean 32%, 49% and 31%, or with signs −27%, −49% and −2.7% (mark 20%). That misses.", "1/ε between undoped oxides or their axes, in r²SCAN+rVV10, PBEsol and the LDA: 20 changes are off by 23%, 24% and 26% of their mean size (mark 50%); the sign is right in 20, 20 and 20 of 20 (mark 80%). That passes. Scored again afterwards, with each polar cell's own permittivity: 20 changes are off by 24%, 26% and 26% of their mean size; the sign is right in 20, 19 and 20 of 20.", "1/ε with doping or alloying, in rutile, perovskites and MgO, where Al in rutile has only a sign, in r²SCAN+rVV10, PBEsol and the LDA: 7 changes are off by 132%, 122% and 136% of their mean size (mark 50%); the sign is right in 8, 5 and 7 of 10 (mark 80%). That misses. Scored again afterwards, with each polar cell's own permittivity: 7 changes are off by 62%, 72% and 63% of their mean size; the sign is right in 8, 6 and 7 of 10.", "SrTiO₃'s permittivity between ±1 MV/cm at room temperature, from a fit that is probably extrapolated, and which of two directions in rutile a field lowers more, in r²SCAN+rVV10, PBEsol and the LDA: 1 value is off by 39%, 54% and 17%, or with signs 39%, 54% and 17% (mark 30%); the sign is right in 1, 1 and 1 of 1 (mark 100%). That misses.", "Undoped oxides' soft modes at room temperature, in r²SCAN+rVV10, PBEsol and the LDA: 11 values are off by a mean 17%, 27% and 15%, or with signs −14%, −27% and −9% (mark 15%). That misses.", "Undoped oxides' lattice constants at room temperature, in r²SCAN+rVV10, PBEsol and the LDA: 12 values are off by a mean 0.2%, 0.3% and 1.2%, or with signs −0.2%, −0.3% and −1.2% (mark 0.5%). That passes.", "Undoped oxides' optical permittivity, which for the first method is PBEsol's on its structure, in r²SCAN+rVV10, PBEsol and the LDA: 7 values are off by a mean 15%, 16% and 15%, or with signs 15%, 16% and 15% (mark 10%). That misses.", "Undoped oxides' gaps, mostly optical ones, in HSE06, the dielectric-dependent hybrid, r²SCAN+rVV10, PBEsol and the LDA: 18 values are off by a mean 8%, 6%, 29%, 42% and 40%, or with signs −2.6%, 3.0%, −29%, −42% and −40% (mark 10%); 11 changes are off by 38%, 20%, 38%, 48% and 43% of their mean size (mark 50%); the sign is right in 10, 11, 10, 9 and 10 of 11 (mark 80%). That passes.", "A ferroelectric cell's permittivity is that of one frozen domain. So a dopant or strain that makes it more polar can lower it here, and yet raise it at room temperature, by bringing the Curie point nearer. No such permittivity has a check against measurements.", "A finer k-mesh moved a soft mode's force constant by up to 0.1 eV/Å² in rutile, anatase and SrTiO₃, which is about 3% of a permittivity of 100, and 30% of one of 1,000. Equivalent axes can differ by as much. Four cases were repeated whole on finer meshes, which moved their gaps by under 1%.", "In the first 63 repeats in Quantum ESPRESSO, with other potentials, PBEsol's 1/ε differed by a median 3%. Soft crystals differed more: KTaO₃'s permittivity was about 330 here and 2,500 there, and BaO's 109 and 75.", "A doped cell is one arrangement, and not an average over them. So the arrangement, and the cell's shape, can decide the sign of a change, and of a trend with the share.", "The learned potential slightly favours polar forms. Of the first 135 cells that were searched again from another seed, two ended lower, by 1 and 4 meV per formula unit. "], "static_permittivity_along_a_b_c": {"r²SCAN+rVV10": [26.6, 26.6, 21.2], "PBEsol": [27.8, 27.8, 22.7], "LDA": [25.2, 25.2, 21.6]}, "mean_static_permittivity": {"r²SCAN+rVV10": 24.8, "PBEsol": 26.1, "LDA": 24.0}, "principal_static_permittivities": {"r²SCAN+rVV10": [20.2, 23.7, 30.5], "PBEsol": [21.0, 24.5, 32.7], "LDA": [19.8, 22.7, 29.5]}, "optical_permittivity_along_a_b_c": {"PBEsol on the r²SCAN+rVV10 structure": [5.48, 5.48, 5.49], "PBEsol": [5.47, 5.47, 5.48], "LDA": [5.46, 5.46, 5.47]}, "along b (the most polarisable axis in PBEsol)": {"static_permittivity's_numerical_range": {"r²SCAN+rVV10": [26.3, 26.9], "PBEsol": [27.4, 28.1], "LDA": [24.9, 25.5]}, "permittivity_between_fields_of_±1_MV_per_cm": {"r²SCAN+rVV10": 26.6, "PBEsol": 27.7, "LDA": 25.1}, "polarisation_gained_in_each_field_uC_per_cm2": {"r²SCAN+rVV10": [2.26, 2.26], "PBEsol": [2.37, 2.37], "LDA": [2.13, 2.14]}, "energy_stored_in_each_field_J_per_cm3": {"r²SCAN+rVV10": [1.13, 1.13], "PBEsol": [1.18, 1.18], "LDA": [1.06, 1.06]}}, "soft_mode_along_a_b_c_per_cm": {"r²SCAN+rVV10": [325, 325, 431], "PBEsol": [350, 350, 422], "LDA": [359, 359, 227]}, "its_share_of_the_ions'_permittivity": {"r²SCAN+rVV10": [0.12, 0.12, 0.38], "PBEsol": [0.11, 0.11, 0.34], "LDA": [0.12, 0.12, 0.17]}, "the_cell's_lowest_and_highest_optical_vibration_per_cm": {"PBEsol": [82, 869]}, "gap_eV": {"r²SCAN+rVV10": 2.42, "PBEsol": 2.03, "LDA": 1.99, "HSE06": 3.65, "dielectric-dependent hybrid": 3.74}, "dielectric-dependent_hybrid's_share_of_exact_exchange": 0.182, "space_group": {"r²SCAN+rVV10": "P2, barely polar", "PBEsol": "P2, barely polar", "LDA": "P2, barely polar"}, "a_b_c_A": {"r²SCAN+rVV10": [3.668, 3.668, 9.101], "PBEsol": [3.673, 3.673, 9.14], "LDA": [3.646, 3.646, 9.07]}, "angles_deg": {"r²SCAN+rVV10": [89.8, 89.8, 90.1], "PBEsol": [89.8, 89.8, 90.1], "LDA": [89.9, 89.9, 90.1]}, "volume_per_formula_unit_A3": {"r²SCAN+rVV10": 30.62, "PBEsol": 30.83, "LDA": 30.15}, "mean_polar_shift_of_Ti_along_a_b_c_A": {"r²SCAN+rVV10": [0.0, 0.0, 0.0], "PBEsol": [0.0, 0.0, 0.0], "LDA": [0.001, -0.001, 0.0]}, "polarisation_of_the_ions'_shifts_by_formal_charges_uC_per_cm2": {"r²SCAN+rVV10": 0.1, "PBEsol": 0.1, "LDA": 0.1}, "what_explains_them_in_r²SCAN+rVV10": {"by_element": {"Si": {"mean_bond_A": 1.795, "shortest_bond_A": 1.78, "coordination": 6.0, "largest_shift_A": 0.09, "mean_PBEsol_born_charge_along_a_b_c_e": [4.84, 4.84, 4.31]}, "Ti": {"mean_bond_A": 1.934, "shortest_bond_A": 1.897, "coordination": 5.9, "largest_shift_A": 0.07, "mean_PBEsol_born_charge_along_a_b_c_e": [5.56, 5.56, 5.36]}, "O": {"largest_shift_A": 0.18, "mean_PBEsol_born_charge_along_a_b_c_e": [-2.64, -2.64, -2.48]}}, "framework's_bonds": {"ideal": 48, "lost": 0, "new": 0}, "valence_edge": {"over_the_mean_potential_at_the_oxygen_cores_eV": 122.72, "elements'_shares": {"O": 0.98}}, "conduction_edge": {"over_the_mean_potential_at_the_oxygen_cores_eV": 125.14, "elements'_shares": {"Ti": 0.98}}}, "changes": {"from": "anatase TiO₂, stress-free", "1000 over the mean static permittivity": {"r²SCAN+rVV10": 19.3, "PBEsol": 19.0, "LDA": 19.3, "methods_agree_on_the_sign": "yes"}, "the permittivity between fields of ±1 MV/cm along the most polarisable axis": {"r²SCAN+rVV10": -30.7, "PBEsol": -34.9, "LDA": -28.0, "methods_agree_on_the_sign": "yes"}, "the gap, in eV": {"r²SCAN+rVV10": -0.13, "PBEsol": -0.11, "LDA": -0.12, "HSE06": -0.04, "dielectric-dependent hybrid": 0.24, "methods_agree_on_the_sign": "no"}}, "r²SCAN+rVV10_structure": {"cell_A": [[3.665, 3.665, 0.014], [3.672, -3.672, 0.0], [-0.018, -0.018, -9.101]], "fractional_positions": {"Si": "0.0000 0.5073 0.5000; 0.2454 0.7467 0.7404; 0.7546 0.7467 0.2596", "Ti": "0.5000 0.9994 0.5000; 0.2496 0.2517 0.2572; 0.0000 0.9936 0.0000; 0.7504 0.2517 0.7428; 0.5000 0.5035 0.0000", "O": "0.9939 0.5115 0.3010; 0.0061 0.5115 0.6990; 0.0072 0.9874 0.7781; 0.5106 0.9867 0.2881; 0.2479 0.2513 0.0455; 0.2397 0.2639 0.4691; 0.4894 0.9867 0.7119; 0.9928 0.9874 0.2219; 0.2396 0.7429 0.5426; 0.2466 0.7460 0.9385; 0.4886 0.5100 0.7781; 0.7603 0.2639 0.5309; 0.7534 0.7460 0.0615; 0.7604 0.7429 0.4574; 0.7521 0.2513 0.9545; 0.5114 0.5100 0.2219"}}, "run_times": ["a search with the learned potential PET-MAD (24 atoms): 108 s on 16 vCPUs (AMD EPYC).", "PBEsol relaxation in VASP, 2 runs (24 atoms): 98 to 140 s each on 16 vCPUs (AMD EPYC).", "PBEsol forces on displaced atoms in VASP, 3 runs (24 atoms): 713 to 1,267 s each on 16 vCPUs (AMD EPYC, Intel Xeon).", "r²SCAN+rVV10 relaxation in VASP (24 atoms): 662 s on 16 vCPUs (AMD EPYC).", "PBEsol permittivity and Born charges by perturbation theory in VASP, 2 runs (24 atoms): 368 to 578 s each on 16 vCPUs (AMD EPYC).", "r²SCAN+rVV10 forces on displaced atoms in VASP, 3 runs (24 atoms): 435 to 1,378 s each on 16 vCPUs (AMD EPYC, Intel Xeon).", "r²SCAN+rVV10 relaxation under constant forces in VASP, 2 runs (24 atoms): 300 to 550 s each on 16 vCPUs (AMD EPYC, Intel Xeon).", "r²SCAN+rVV10 levels on a fine mesh in VASP (24 atoms): 432 s on 16 vCPUs (Intel Xeon).", "PBEsol relaxation under constant forces in VASP, 2 runs (24 atoms): 69 to 121 s each on 16 vCPUs (AMD EPYC, Intel Xeon).", "PBEsol levels on a fine mesh in VASP, 2 runs (24 atoms): 153 to 173 s each on 16 vCPUs (AMD EPYC, Intel Xeon).", "LDA relaxation in VASP (24 atoms): 57 s on 16 vCPUs (AMD EPYC).", "LDA forces on displaced atoms in VASP, 2 runs (24 atoms): 103 to 500 s each on 16 vCPUs (AMD EPYC).", "LDA permittivity and Born charges by perturbation theory in VASP (24 atoms): 353 s on 16 vCPUs (AMD EPYC).", "LDA relaxation under constant forces in VASP, 2 runs (24 atoms): 76 to 105 s each on 16 vCPUs (AMD EPYC, Intel Xeon).", "LDA levels on a fine mesh in VASP (24 atoms): 187 s on 16 vCPUs (AMD EPYC).", "HSE06 single point in VASP (24 atoms): 460 s on 32 vCPUs (Intel Xeon).", "dielectric-dependent hybrid single point in VASP (24 atoms): 460 s on 32 vCPUs (Intel Xeon)."]}